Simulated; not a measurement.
{"formula": "HfIrCuIn", "space_group": "F-43m", "property": "Bader charges", "method": {"name": "r²SCAN, with Bader's analysis of the density", "program": "our DFT code", "known_error": "In our tests on over 100 crystals, our DFT code's and VASP's mean charges of an element differed by 0.01 e in the median, and by about 0.3 e at most, in perchlorates, where our DFT code's match a calculation with all the electrons."}, "notes": ["A Bader charge is not an oxidation state: in a salt it's usually smaller, and in an alloy it also counts how the atoms share the space.", "Our own script averages the atoms' charges, and gives any maximum of the density on a bond between two like atoms of a non-metal or metalloid to those atoms.", "Electrons between the atoms, as in an electride, count as an atom's unless the density has a maximum there.", "The values leave out spin–orbit coupling."], "values": {"mean_charges_e": {"Hf": 1.69, "Ir": -1.81, "Cu": -0.3, "In": 0.42}, "mean_basin_volumes_Å3": {"Hf": 13.2, "Ir": 23.4, "Cu": 14.1, "In": 16.1}}, "structure": {"cell": {"a": 6.438}, "sites": [["Hf", "4a", 0, 0, 0], ["Ir", "4c", 0.25, 0.25, 0.25], ["Cu", "4d", 0.75, 0.75, 0.75], ["In", "4b", 0.5, 0.5, 0.5]], "relaxed_in": "r²SCAN", "starting_structure": "a calculated one from the Open Quantum Materials Database"}, "ground_state": {"method": "r²SCAN", "program": "our DFT code", "energy_above_hull_meV_per_atom": 72, "magnetic_order": "none"}, "run_times": {"this_property": ["Our DFT code, r²SCAN single point with Bader charges (4 atoms, 15×15×15 k-mesh): 19 s on 4 vCPUs (AMD EPYC)."]}}